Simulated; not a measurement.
{"formula": "MgBrCl", "space_group": "C2/m", "property": "Bader charges", "method": {"name": "r²SCAN+rVV10, with Bader's analysis of the density", "program": "our DFT code", "known_error": "In our tests on over 100 crystals, our DFT code's and VASP's mean charges of an element differed by 0.01 e in the median, and by about 0.3 e at most, in perchlorates, where our DFT code's match a calculation with all the electrons."}, "notes": ["A Bader charge is not an oxidation state: in a salt it's usually smaller, and in an alloy it also counts how the atoms share the space.", "Our own script averages the atoms' charges, and gives any maximum of the density on a bond between two like atoms of a non-metal or metalloid to those atoms.", "The remaining notes are on the crystal's structure and ground state.", "The gap of a halide in r²SCAN+rVV10 is typically 25 to 35% too narrow, by our tests."], "structure": {"cell": {"a": 13.596, "b": 3.734, "c": 6.438, "beta": 116.37}, "sites": [["Mg", "4i", 0.2502, 0, 0.2443], ["Br", "4i", 0.3756, 0, 0.6997], ["Cl", "4i", 0.1403, 0, 0.8123]], "relaxed_in": "r²SCAN+rVV10", "starting_structure": "a calculated one from the Alexandria database"}, "values": {"mean_charges_e": {"Mg": 1.73, "Br": -0.84, "Cl": -0.88}, "mean_basin_volumes_Å3": {"Mg": 5.6, "Br": 36.4, "Cl": 31.1}}, "ground_state": {"method": "r²SCAN+rVV10", "program": "our DFT code", "energy_above_hull_meV_per_atom": 4, "magnetic_order": "none"}, "run_times": {"this_property": ["Our DFT code, r²SCAN+rVV10 single point with Bader charges (6 atoms, 288 k-points): 21 s on 4 vCPUs (Intel Xeon)."]}}